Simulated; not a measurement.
{"formula": "K3Zn4F12", "space_group": "Im-3m", "property": "electric field gradients and quadrupole couplings", "method": {"name": "r²SCAN", "program": "dft", "known_error": "In our tests on 74 crystals, 83 quadrupole couplings of various elements lay typically 10% from the measured ones, and within 25% four times in five, though small ones can be far off."}, "notes": ["The gradients are for atoms at rest. Vzz is the tensor's principal value of largest size. A coupling is the size of eQVzz/h, for the isotope's tabulated quadrupole moment Q (Stone, IAEA, INDC(NDS)-0833, 2021)."], "caution": "Some of these results are doubtful; see the notes after them.", "values": {"sites": {"K": {"Vzz_1e21_V_per_m2": 0.25, "asymmetry": 0.0, "isotope": "39K", "quadrupole_coupling_size_MHz": 0.37, "highest_NQR_line_MHz": 0.185}, "Zn": {"Vzz_1e21_V_per_m2": 0.39, "asymmetry": 0.0, "Vzz_axis": "along ⟨111⟩", "isotope": "67Zn", "quadrupole_coupling_size_MHz": 1.15, "highest_NQR_line_MHz": 0.345}, "F": {"Vzz_1e21_V_per_m2": 13.4, "asymmetry": 0.07}}}, "structure": {"cell": {"a": 7.976}, "sites": [["K", "6b", 0, 0.5, 0.5], ["Zn", "8c", 0.25, 0.25, 0.25], ["F", "24h", 0, 0.2553, 0.2553]], "relaxed_in": "r²SCAN", "starting_structure": "a calculated one from the Alexandria database"}, "ground_state": {"method": "r²SCAN", "program": "dft", "energy_above_hull_meV_per_atom": 2, "magnetic_order": "none"}, "notes_on_the_results": {"notes": ["Among the atoms of Zn, Vzz lies along 4 different directions.", "At K and F, a coarser mesh of k-points may change the gradient by up to a quarter, or by 0.04 × 10²¹ V/m² where it is small.", "The remaining notes are on the crystal's structure and ground state.", "By the formula's charges, its anions' p bands have holes, which r²SCAN tends to spread too far. A real crystal would probably trap those, on single anions or between two, and so have a gap."]}, "run_times": {"this_property": ["r²SCAN single point with electric field gradients (19 atoms, 9×9×9 k-mesh): 8 s on 16 vCPUs (Intel Xeon).", "r²SCAN single point with electric field gradients (19 atoms, 7×7×7 k-mesh): 16 s on 4 vCPUs (Intel Xeon).", "Together these used 3.2 vCPU-minutes."]}}